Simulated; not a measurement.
{"title": "Selective deposition: the packing of a layer of benzaldehyde on bare Mo(110)", "series": [{"series": "Selective deposition: a layer of benzaldehyde on each surface", "what_changes": "the surface"}, {"series": "Selective deposition: a layer of each inhibitor on bare Mo(110)", "what_changes": "the inhibitor"}], "layer": "a layer of C₇H₅O from benzaldehyde, held by O–Mo and C–Mo bonds", "equation": "benzaldehyde → C₇H₅O* + ½ H₂", "notation": "A star marks what is bound to the surface.", "method": {"slab": "The slab was cut from the bulk crystal, with 4 atomic layers. The lowest 2 are held at the bulk's places. Its pattern was then repeated in a wider cell. For this record DFT relaxed all but the 44 held atoms of the slab's 88 (Mo₈₈), in a periodic cell of 12.96 by 13.34 Å at 117° (1.54 nm²) that is 27.5 Å high.", "dft": "Plane-wave PAW DFT, with a cutoff of 540 eV (around which the plane waves fade out), a 2×2 mesh of k-points shifted from Γ by 0.5 and 0.5 of a step, Gaussian smearing of 0.2 eV and a dipole correction. Each gas is one molecule in a box, at the same cutoff. Structures were converged on r²SCAN+rVV10's own forces, nearly always to 0.04 eV/Å, and to 0.1 unless a doubt says otherwise, by our optimiser, in which a learned potential only chooses the next point. Each energy is then a single point with a search for lower electronic states, magnetic ones included. The values in optB88-vdW, rev-vdW-DF2 and RPBE are such single points on r²SCAN+rVV10's structures, and not those methods' own minima or saddles. RPBE has no dispersion term, so can put a state that dispersion binds, as it does a large adsorbed molecule, far too high.", "form": "Its form is the product of a first reaction on the clean face: scission of one of its C–H bonds. Our rule on r²SCAN+rVV10's rates picked it as the likeliest to last, of the forms that were calculated. The hydrogen that it leaves on the face is taken to go as H₂, with no barrier calculated. The fragment may well go on to lose more, which this layer leaves out.", "search": "Molecules were added one at a time, from 405 starts in all, which the potential PET-MAD (PET-MAD-S 1.6, learned from r²SCAN without spin), with D3(BJ) added, relaxed and ranked. The molecules could change their sites, and evenly spaced starts were tried too. The best were also annealed from 450 K with a second learned potential. At each listed coverage DFT took a few steps from the best few of each search, and relaxed the lowest. A lower packing may exist."}, "known_errors": ["This method's transition states missed our check against measurements: r²SCAN+rVV10 put 18 of 19, mostly of small molecules on silicon and metals, lower against the gas than experiments do, and was off by 0.38 eV on average (76% of their mean size, or 3.7 decades in a rate at 250 °C), and rev-vdW-DF2 by 0.30 eV (59%). A second check judged r²SCAN+rVV10's mean errors by pass marks that we fixed beforehand. Its measurements are mostly of small molecules, and its desorptions mostly of weakly bound ones, near 200 K. The 55 free-energy barriers to desorption from metals were 22% off, mostly too high, which passes, but is no better than guessing one value for all (rev-vdW-DF2 was 30% off, mostly too low, and misses). Without Au and Ag r²SCAN+rVV10's error is 32%, which would miss. The 31 on bare oxides and graphite were 18% off, which passes (rev-vdW-DF2 was 29% off, and misses). The 20 prefactors of desorption were 1.5 decades off, mostly too high, which only just passes, but is no better than guessing one value for all. The 16 free-energy barriers to a first reaction on metals were 26% off, mostly too low, which misses (rev-vdW-DF2 was 26% off, mostly too low, and misses). The 14 free-energy barriers to a layer's decomposition on metals were 51% off, mostly too high, which misses, and is no better than guessing one value for all (rev-vdW-DF2 was 50% off, and misses). The worst was four times too high, in a perfect layer that left its fragments no free site, and 3 more layers gave no value. The 10 chances that a precursor reacts at a collision were 4.2 decades off, too high in 8, which misses, and is no better than guessing one value for all (rev-vdW-DF2 was 4.0 decades off, too high in 8, and misses). About half of those references are our estimates from the dose that saturates a face, whereas the calculation is for its best site. The 12 chances that H₂ or CH₄ reacts at a collision with a metal were 1.6 decades off, too high in 12, which passes (rev-vdW-DF2 was 1.0 decades off, too high in 10, and passes). The 43 full layers' densities were 27% off, which misses. On metals the outcome was right for 42 of 43 molecules that react on heating, and 18 of 27 that leave whole, which misses. Another 5 of its slowest cases hadn't ended. No rate was checked for a precursor of Mo, Ru or Hf, on a native oxide, or for any precursor on a layer.", "Of 30 random early layers that were searched again, twice as hard and from another seed, 28 (nine on conductors) were compared in r²SCAN+rVV10, as the other two had since been given another form. The full layer's count changed in 10 (36%), by one molecule in seven and by two in three, so its density is rough. At the same coverage the mean energy of adding moved by 0.05 eV on average (4% of its mean size), either way. The first molecule's moved by over 0.1 eV in five, and by 0.69 eV (32%) at most.", "Every molecule takes one form, that of the first on the clean face, and counts only if it lies about as close to the face as that. Later reactions, such as further bonds to the face or cross-links, are left out, as are the barriers to adding each molecule. The cell holds a whole number of molecules, so the density comes in steps of 0.65 per nm². A real layer has disorder and gaps that so small a cell can't show.", "Energies are electronic ones, extrapolated to no smearing, with no zero-point, thermal or entropy terms and no spin–orbit coupling. They hold for this slab and coverage, and the slab's size wasn't varied for this case.", "These are calculated steps on ideal slabs, and no forecast of whether or where a film grows, even where the methods agree. A rule that we built on such steps called 22 of 50 published cases of selective deposition rightly (44%), where always saying “no selectivity” gets 25."], "coverages": {"about": "An energy of adding is the equation's, for each molecule that was added since the row before, and is negative where that is favourable. Heights are those of each molecule's top atom above the clean face's four highest heavy atoms. The hidden share and the widest opening (a circle's diameter) are of the molecules' van der Waals spheres, seen from straight above. The spacing is the mean distance to the nearest molecule's foot. Charges are Bader's, for each molecule's largest fragment. All but the energies are r²SCAN+rVV10's.", "in_order": [{"molecules": 0, "per_nm2": 0.0, "dipole_e_Å": 0.1, "work_function_eV": 4.76}, {"molecules": 1, "per_nm2": 0.7, "energy_of_adding_eV": {"r²SCAN+rVV10": -4.05, "rev-vdW-DF2": -3.75, "optB88-vdW": -3.48, "RPBE": -1.67}, "bonds_to_the_face": {"O–Mo": {"for_each_molecule": 1.0, "mean_Å": 1.98}, "C–Mo": {"for_each_molecule": 11.0, "mean_Å": 2.38}}, "heights_Å": [2.8], "spacing_Å": 13.0, "hidden_share": 0.27, "widest_opening_Å": 8.3, "charge_e": -1.94, "dipole_e_Å": 0.35, "work_function_eV": 4.45}, {"molecules": 2, "per_nm2": 1.3, "bonds_to_the_face": {"O–Mo": {"for_each_molecule": 1.5, "mean_Å": 2.09}, "C–Mo": {"for_each_molecule": 12.0, "mean_Å": 2.42}}, "heights_Å": [2.8, 2.9], "spacing_Å": 6.8, "hidden_share": 0.54, "widest_opening_Å": 7.1, "charge_e": -2.01, "dipole_e_Å": 0.64, "work_function_eV": 4.11}, {"molecules": 3, "per_nm2": 2.0, "is": "the full layer", "bonds_to_the_face": {"O–Mo": {"for_each_molecule": 1.7, "mean_Å": 2.14}, "C–Mo": {"for_each_molecule": 12.0, "mean_Å": 2.42}}, "heights_Å": [2.8, 2.9, 2.9], "spacing_Å": 6.3, "hidden_share": 0.8, "widest_opening_Å": 2.3, "charge_e": -1.98, "dipole_e_Å": 0.89, "work_function_eV": 3.79}, {"molecules": 4, "per_nm2": 2.6, "is": "one more than the full layer", "bonds_to_the_face": {"O–Mo": {"for_each_molecule": 2.0, "mean_Å": 2.16}, "C–Mo": {"for_each_molecule": 8.8, "mean_Å": 2.4}}, "heights_Å": [2.8, 2.8, 2.9, 6.7], "spacing_Å": 5.1, "hidden_share": 0.91, "widest_opening_Å": 2.1, "charge_e": -1.74, "dipole_e_Å": 1.05, "work_function_eV": 3.6}]}, "full_layer": {"criterion": "By our own criterion the layer is full once further molecules would each gain over 2.0 eV less than the first, on average. That is, roughly and within bounds of our own, how much more weakly a molecule could bind and still be taken up and stay at 200 °C.", "molecules": 3, "per_nm2": 2.0, "count_by_each_method_among_the_listed_coverages": {"r²SCAN+rVV10": 3, "rev-vdW-DF2": 3, "optB88-vdW": 4, "RPBE": 4}}, "values": [{"quantity": "the energy of adding the first molecule", "eV": {"r²SCAN+rVV10": -4.05, "rev-vdW-DF2": -3.75, "optB88-vdW": -3.48, "RPBE": -1.67}, "agreement": "The slab's 3 methods with dispersion agree on the sign, and span 0.57 eV, or 14% of r²SCAN+rVV10's value. RPBE, without dispersion, has the same sign as r²SCAN+rVV10."}, {"quantity": "the mean energy of adding a molecule, up to the full layer", "eV": {"r²SCAN+rVV10": -3.91, "rev-vdW-DF2": -3.56, "optB88-vdW": -3.32, "RPBE": -1.37}, "agreement": "The slab's 3 methods with dispersion agree on the sign, and span 0.59 eV, or 15% of r²SCAN+rVV10's value. RPBE, without dispersion, has the same sign as r²SCAN+rVV10."}], "notes": ["On a 3×3 mesh of k-points, r²SCAN+rVV10 moves the first molecule's energy by -0.01 eV (0%).", "On a 3×3 mesh of k-points, r²SCAN+rVV10 moves the full layer's mean energy by +0.00 eV (0%)."], "structure": {"about": "The full layer as r²SCAN+rVV10 relaxed it, in Å, without the hydrogens on carbon. The vacuum lies along +z.", "cell_in_the_plane": [[12.96, 0.0], [-6.1, 11.86]], "molecules": ["O 5.45 2.67 14.34; C 4.14 2.30 14.25; C 3.93 0.93 14.69; C 5.06 0.01 14.81; C 4.84 -1.40 14.95; C 3.50 -1.90 14.81; C 2.38 -0.99 14.81; C 2.59 0.43 14.85", "O 6.07 9.40 14.68; C 4.77 9.68 14.35; C 3.81 8.63 14.72; C 4.22 7.23 14.76; C 3.28 6.17 14.90; C 1.88 6.47 14.65; C 1.42 7.85 14.84; C 2.38 8.91 14.70", "O 8.27 0.33 14.22; C 9.59 0.83 14.22; C 9.66 2.19 14.72; C 8.40 2.94 14.75; C 8.40 4.35 14.97; C 9.64 5.06 14.93; C 10.90 4.36 14.97; C 10.90 2.91 14.81"], "atoms_of_the_face_that_they_are_bonded_to": "Mo 4.38 11.27 12.88; Mo 3.84 8.61 12.55; Mo 3.41 5.92 12.70; Mo 8.01 1.66 12.60; Mo 1.56 10.81 12.62; Mo 1.15 8.09 12.67; Mo 0.77 5.36 12.61; Mo 5.74 3.86 12.61; Mo 5.29 1.14 12.68; Mo -1.11 10.29 12.72; Mo -1.89 4.86 12.76; Mo 3.03 3.25 12.66; Mo 2.56 0.49 12.64; Mo -3.79 9.68 12.65; Mo 8.35 4.32 12.73; Mo 6.53 9.16 12.75; Mo 10.69 2.18 12.58"}, "run_times": ["search for a layer's packing with the learned potential PET-MAD and D3(BJ), 8 runs (101 to 192 atoms): 257 to 1,032 s each on 32 vCPUs (AMD EPYC, Intel Xeon).", "r²SCAN+rVV10 relaxation, with the learned potential PET-MAD choosing the steps, 3 runs (88 to 114 atoms): 124 to 673 s each on 16 vCPUs (AMD EPYC).", "r²SCAN+rVV10 single point, with a search for lower electronic states, 10 runs (88 to 179 atoms): 1,193 to 2,270 s each on 16 vCPUs (AMD EPYC, Intel Xeon).", "anneals by molecular dynamics, and relaxations with a learned potential, and not DFT, 7 runs (101 to 179 atoms): 132 to 244 s each on one shared H100.", "r²SCAN+rVV10 start of a relaxation, with the learned potential PET-MAD choosing the steps, 35 runs (101 to 179 atoms): 145 to 1,135 s each on 16 vCPUs (AMD EPYC, Intel Xeon).", "r²SCAN+rVV10 relaxation of a molecule in the DFT code, with the learned potential PET-MAD choosing the steps, 2 runs (2 to 14 atoms): 11 to 75 s each on 8 vCPUs (AMD EPYC, Intel Xeon).", "r²SCAN+rVV10 single point of a molecule in the DFT code, with a search for lower electronic states, 2 runs (2 to 14 atoms): 20 to 97 s each on 8 vCPUs (AMD EPYC).", "search for a layer's weakest molecule with the learned potential PET-MAD and D3(BJ) (127 atoms): 40 s on 16 vCPUs (AMD EPYC).", "rev-vdW-DF2 single point, with a search for lower electronic states, 6 runs (88 to 140 atoms): 447 to 1,121 s each on 16 vCPUs (AMD EPYC).", "optB88-vdW single point, with a search for lower electronic states, 6 runs (88 to 140 atoms): 589 to 913 s each on 16 vCPUs (AMD EPYC, Intel Xeon).", "RPBE single point, with a search for lower electronic states, 6 runs (88 to 140 atoms): 471 to 937 s each on 16 vCPUs (AMD EPYC).", "rev-vdW-DF2 single point of a molecule in the DFT code, with a search for lower electronic states, 2 runs (2 to 14 atoms): 18 to 40 s each on 8 vCPUs (AMD EPYC).", "optB88-vdW single point of a molecule in the DFT code, with a search for lower electronic states, 2 runs (2 to 14 atoms): 16 to 38 s each on 8 vCPUs (AMD EPYC).", "RPBE single point of a molecule in the DFT code, with a search for lower electronic states, 2 runs (2 to 14 atoms): 9 to 19 s each on 8 vCPUs (AMD EPYC).", "r²SCAN+rVV10 single point, with a search for lower electronic states, 3 runs (88 to 127 atoms): 944 to 1,250 s each on 32 vCPUs (AMD EPYC, Intel Xeon)."]}